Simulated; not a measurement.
{"formula": "Pb2O(OH)I", "space_group": "C2/m", "property": "effective masses", "method": {"name": "r²SCAN+rVV10 without spin–orbit coupling or phonons, as the bare bands' conductivity masses, averaged over each edge's carriers at 300 K", "program": "The DFT code and BoltzTraP2 26.3.1", "known_error": "Without spin–orbit coupling, masses in compounds of Tl, Pb, Bi, Po or At can be far off, and in our tests on two lead chalcogenides were about four times the measured ones or more."}, "notes": ["A carrier's mass is the harmonic mean over directions.", "The distance to the next band is the least at one k-point, among the states within 0.1 eV of the edge.", "Spin–orbit coupling on its heavy atoms can change the masses markedly.", "Values are capped at 50 mₑ. A heavier mass is only rough, and the interpolation's noise can make it far too light.", "Coordinates of k are in the reciprocal axes of the conventional cell.", "The remaining notes are on the crystal's structure and ground state.", "The gap in r²SCAN+rVV10 is typically 20 to 30% too narrow, by our tests.", "With spin–orbit coupling a gap in r²SCAN+rVV10 is usually too narrow, so it needn't be nearer the real one than the gap without."], "caution": "The crystal's structure or ground state is in some doubt; see the notes after the results.", "structure": {"cell": {"a": 15.592, "b": 4.112, "c": 9.867, "beta": 109.09}, "sites": [["Pb", "4i", 0.1657, 0, 0.0479], ["Pb", "4i", 0.176, 0, 0.6501], ["O", "4i", 0.2429, 0, 0.3289], ["O", "4i", 0.2482, 0, 0.8898], ["H", "4i", 0.1839, 0, 0.3429], ["I", "4i", 0.0115, 0, 0.2737]], "relaxed_in": "r²SCAN+rVV10", "starting_structure": "a calculated one from the Materials Project"}, "values": {"electron_mass_mₑ": 0.56, "electron_masses_by_direction_mₑ": {"at 19° from a": 0.29, "along b": 0.84, "at 19° from the normal to the ab plane": 1.2}, "electron_density_of_states_mass_mₑ": 0.72, "effective_density_of_conduction_states_at_300_K_per_cm3": 1.5e+19, "conduction_bottom_at": "zone-boundary point k = (1, 0, −0.5)", "distance_to_the_next_conduction_band_eV": 0.43, "hole_mass_mₑ": 1.0, "hole_masses_by_direction_mₑ": {"along b": 0.35, "along c": 20, "normal to the bc plane": "over 50"}, "hole_density_of_states_mass_mₑ": 4.4, "effective_density_of_valence_states_at_300_K_per_cm3": 2.3e+20, "valence_top_at": "zone-boundary point k = (1, 0, 0)", "distance_to_the_next_valence_band_eV": 0.04}, "ground_state": {"method": "r²SCAN+rVV10", "program": "dft", "energy_above_hull_meV_per_atom": 116, "magnetic_order": "none"}, "notes_on_the_results": {"notes": ["Holes, whose edge lies at the zone-boundary point k = (1, 0, 0): 0.35 mₑ along b, 20.1 along c and 84 normal to the bc plane, with a harmonic mean of 1.03. Their density-of-states mass, with all bands and valleys, is 4.36 mₑ. At the edge's own wavevector, the next band lies 0.08 eV lower. Among the states within 0.1 eV of the edge, that vertical distance falls to about 0.04 eV.", "The remaining notes are on the crystal's structure and ground state.", "Started from a learned potential's guess instead, DFT relaxes the crystal into another form, with space group C2/m and 25.16 Å³ per atom, which is 6 meV per atom lower, and which the energy above the hull doesn't count."]}, "run_times": {"this_property": ["r²SCAN+rVV10 single point with band energies, 5 runs (12 atoms, 36 k-points): from 9 s (bands at 58 k-points) to 17 s (bands at 320 k-points) on 16 vCPUs (AMD EPYC), summing to 75 s.", "BoltzTraP2, band interpolation and Boltzmann transport (12 atoms, 5 bands, 552 irreducible k-points): 6 s on 4 vCPUs (Intel Xeon).", "Together these used 20 vCPU-minutes."]}}